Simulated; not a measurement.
{"formula": "SrAu2Sn", "space_group": "Pnma", "property": "plasma frequency and Fermi velocity", "method": {"name": "r²SCAN", "program": "The DFT code and BoltzTraP2 26.3.1", "known_error": "In our tests on 28 metals, its plasma frequencies missed the measured ones by 13% in the median and were mostly too high, most of all in the magnets Fe and FeSn, at 1.7 and 2.6 times the measured."}, "notes": ["BoltzTraP2 interpolated the bands from 1600 irreducible k-points. The sums over the Fermi surface are at 300 K, without spin–orbit coupling. The plasma frequency is Drude's, unscreened. All electrons are taken to have one mean free path λ, which isn't calculated. Correlations that make electrons heavier are left out."], "values": {"plasma_frequency_eV": 3.16, "rms_fermi_velocity_1e5_m_per_s": 5.53, "resistivity_times_mean_free_path_1e-16_ohm_m2": 28.7, "lowest_plasma_frequency_eV": 2.65, "highest_plasma_frequency_eV": 3.92, "resistivity_times_mean_free_path_along_best_axis_1e-16_ohm_m2": 20.2, "resistivity_times_mean_free_path_along_worst_axis_1e-16_ohm_m2": 36.8}, "structure": {"cell": {"a": 8.398, "b": 7.146, "c": 6.672}, "sites": [["Sr", "4c", 0.0205, 0.25, 0.1637], ["Au", "8d", 0.2023, 0.0532, 0.5642], ["Sn", "4c", 0.3896, 0.25, 0.8464]], "relaxed_in": "r²SCAN", "starting_structure": "a calculated one from the Alexandria database"}, "ground_state": {"method": "r²SCAN", "program": "dft", "energy_above_hull_meV_per_atom": 30, "magnetic_order": "none"}, "notes_on_the_results": {"notes": ["The plasma frequency is 3.92 eV along b, 2.76 along c and 2.65 along a, with a root mean square of 3.16. On their own k-mesh, these sums have 0.31 states per eV and atom at the Fermi level.", "The resistivity times λ is 20.2 × 10⁻¹⁶ Ω m² along b, 35.8 along a and 36.8 along c, with a harmonic mean of 28.7."]}, "run_times": {"this_property": ["r²SCAN single point with band energies, 10 runs (16 atoms, 120 k-points): from 24 s (bands at 100 k-points) to 2.7 min (bands at 800 k-points) on 16 vCPUs, summing to 10 min.", "BoltzTraP2, band interpolation and Boltzmann transport, 5 runs (16 atoms): from 3 s (8 bands, 45 irreducible k-points) to 18 s (8 bands, 1,600 irreducible k-points) on 4 vCPUs (AMD EPYC), summing to 35 s.", "Together these used 2.8 vCPU-hours."]}}